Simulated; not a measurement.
{"formula": "Ca3Pd2Si4", "space_group": "C2/m", "property": "Bader charges", "method": {"name": "r²SCAN, with Bader's analysis of the density", "program": "our DFT code", "known_error": "In our tests on over 100 crystals, our DFT code's and VASP's mean charges of an element differed by 0.01 e in the median, and by about 0.3 e at most, in perchlorates, where our DFT code's match a calculation with all the electrons."}, "notes": ["Sites are numbered by element in the order of the structure's list, and are given only where an element's atoms differ by 0.05 e or more.", "A Bader charge is not an oxidation state: in a salt it's usually smaller, and in an alloy it also counts how the atoms share the space.", "Our own script averages the atoms' charges, and gives any maximum of the density on a bond between two like atoms of a non-metal or metalloid to those atoms.", "Electrons between the atoms, as in an electride, count as an atom's unless the density has a maximum there."], "structure": {"cell": {"a": 10.524, "b": 4.196, "c": 8.317, "beta": 103.96}, "sites": [["Ca", "2a", 0, 0, 0], ["Ca", "4i", 0.3785, 0, 0.3017], ["Pd", "4i", 0.3234, 0, 0.6573], ["Si", "4i", 0.0972, 0, 0.4306], ["Si", "4i", 0.279, 0, 0.9317]], "relaxed_in": "r²SCAN", "starting_structure": "a calculated one from the Alexandria database"}, "values": {"mean_charges_e": {"Ca": 1.37, "Pd": -1.02, "Si": -0.52}, "charges_of_unlike_sites_e": {"Si1": -0.28, "Si2": -0.75}, "mean_basin_volumes_Å3": {"Ca": 13.5, "Pd": 23.3, "Si": 22.8}}, "ground_state": {"method": "r²SCAN", "program": "our DFT code", "energy_above_hull_meV_per_atom": 97, "magnetic_order": "none"}, "run_times": {"this_property": ["Our DFT code, r²SCAN single point with Bader charges (9 atoms, 480 k-points): 10 s on 16 vCPUs (AMD EPYC)."]}}